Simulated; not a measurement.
{"formula": "Ti10Sn3Bi3", "space_group": "P-62m", "property": "electric field gradients and quadrupole couplings", "method": {"name": "r²SCAN", "program": "dft", "known_error": "In our tests on 74 crystals, none a known magnet or with a U, 83 quadrupole couplings lay typically 10% from the measured ones, but small ones can be far off, and in four salts with nearly degenerate d orbitals Fe's Mössbauer splittings were mostly 1.6 to 3 times too large."}, "notes": ["The gradients are for atoms at rest. Vzz is the tensor's principal value of largest size. A coupling is the size of eQVzz/h, for the isotope's tabulated quadrupole moment Q (Stone, IAEA, INDC(NDS)-0833, 2021, and for Bi arXiv:2503.19488). A site's number counts its element's sites in the structure's order. The gradients are calculated with harder PAW data than usual, which can change the gradients at elements other than Bi by about a tenth.", "Spin–orbit coupling is left out, which can move the gradients at and beside Sn and Bi. In our tests it moved some heavy elements' by next to nothing, and Bi's in Bi₂Se₃ by over half.", "The gradients are those of the magnetic state, whose order, uneven filling of the orbitals or slight distortion can give a site a gradient or an asymmetry that the structure's symmetry forbids. Where it makes a site's atoms differ, the largest is given. An NQR line leaves out the hyperfine field of that order, which would split it."], "caution": "Some of these results are doubtful; see the notes after them.", "values": {"sites": {"Ti1": {"Vzz_1e21_V_per_m2": -2.63, "asymmetry": 0.03, "isotope": "49Ti", "quadrupole_coupling_size_MHz": 15.7, "highest_NQR_line_MHz": 3.37}, "Ti2": {"Vzz_1e21_V_per_m2": 0.74, "asymmetry": 0.5, "isotope": "49Ti", "quadrupole_coupling_size_MHz": 4.41, "highest_NQR_line_MHz": 0.921}, "Ti3": {"Vzz_1e21_V_per_m2": -3.16, "asymmetry": 0.0, "isotope": "49Ti", "quadrupole_coupling_size_MHz": 18.9, "highest_NQR_line_MHz": 4.05}, "Sn": {"Vzz_1e21_V_per_m2": 15.1, "asymmetry": 0.71}, "Bi": {"Vzz_1e21_V_per_m2": -30.2, "asymmetry": 0.46, "Vzz_axis": "at right angles to c", "isotope": "209Bi", "quadrupole_coupling_size_MHz": 308, "highest_NQR_line_MHz": 50.4}}}, "structure": {"cell": {"a": 8.146, "c": 5.475}, "sites": [["Ti", "3f", 0.2602, 0, 0], ["Ti", "3g", 0.7846, 0, 0.5], ["Ti", "4h", "1/3", "2/3", 0.2403], ["Sn", "3f", 0.6212, 0, 0], ["Bi", "3g", 0.4014, 0, 0.5]], "relaxed_in": "r²SCAN", "starting_structure": "a calculated one from the Alexandria database"}, "ground_state": {"method": "r²SCAN", "program": "dft", "energy_above_hull_meV_per_atom": 53, "magnetic_order": "ferromagnetic", "kind_of_order_is_decided_in_this_method": false}, "notes_on_the_results": {"notes": ["By Löwdin's projections, Bi's p orbital along the axis of Vzz holds 1.33 electrons, and the two across it 1.23 each on average. These counts move charge from anions to cations, so they compare only between sites with like neighbours, and to about 0.03 electron. In our tests an imbalance of under 0.2 electron followed the gradient poorly.", "At Ti1, Ti2, Ti3 and Sn, a coarser mesh of k-points may change the gradient by up to a quarter, or by 0.04 × 10²¹ V/m² where it is small.", "The remaining notes are on the crystal's structure and ground state.", "The magnetic order is undecided, since the lowest states are too close to rank with confidence. DFT often gives a metal weak moments that the real one lacks, so this one's may not be real."]}, "run_times": {"this_property": ["r²SCAN single point with electric field gradients, 2 runs (16 atoms, spin-polarised, 800 eV cutoff): 1.8 min (324 k-points) and 3.4 min (768 k-points) on 16 vCPUs (AMD EPYC).", "r²SCAN single point (16 atoms, 360 k-points, spin-polarised): 61 s on 16 vCPUs (AMD EPYC).", "Together these used 1.7 vCPU-hours."]}}